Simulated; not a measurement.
{"formula": "Mg4PtSn", "space_group": "C2/c", "property": "plasma frequency and Fermi velocity", "method": {"name": "r²SCAN", "program": "The DFT code and BoltzTraP2 26.3.1", "known_error": "In our tests on 28 metals, its plasma frequencies missed the measured ones by 13% in the median and were mostly too high, most of all in the magnets Fe and FeSn, at 1.7 and 2.6 times the measured."}, "notes": ["BoltzTraP2 interpolated the bands from 1845 irreducible k-points. The sums over the Fermi surface are at 300 K, without spin–orbit coupling. The plasma frequency is Drude's, unscreened. All electrons are taken to have one mean free path λ, which isn't calculated. Correlations that make electrons heavier are left out."], "structure": {"cell": {"a": 7.958, "b": 12.558, "c": 5.534, "beta": 108.27}, "sites": [["Mg", "8f", 0.1082, 0.1693, 0.0473], ["Mg", "8f", 0.2149, 0.4273, 0.3682], ["Pt", "4e", 0, 0.0031, 0.25], ["Sn", "4e", 0, 0.6316, 0.25]], "relaxed_in": "r²SCAN", "starting_structure": "a calculated one from the Alexandria database"}, "values": {"plasma_frequency_eV": 3.68, "rms_fermi_velocity_1e5_m_per_s": 5.85, "resistivity_times_mean_free_path_1e-16_ohm_m2": 23.2, "lowest_plasma_frequency_eV": 3.23, "highest_plasma_frequency_eV": 4.12, "resistivity_times_mean_free_path_along_best_axis_1e-16_ohm_m2": 19.7, "resistivity_times_mean_free_path_along_worst_axis_1e-16_ohm_m2": 28.3}, "ground_state": {"method": "r²SCAN", "program": "dft", "energy_above_hull_meV_per_atom": 67, "magnetic_order": "none"}, "notes_on_the_results": {"notes": ["The plasma frequency is 4.12 eV at 14° from the normal to the bc plane, 3.65 along b and 3.23 at 14° from c, with a root mean square of 3.68. On their own k-mesh, these sums have 0.33 states per eV and atom at the Fermi level.", "The resistivity times λ is 19.7 × 10⁻¹⁶ Ω m² at 16° from the normal to the bc plane, 23.1 along b and 28.3 at 16° from c, with a harmonic mean of 23.2."]}, "run_times": {"this_property": ["r²SCAN single point with band energies, 8 runs (12 atoms, 200 k-points): from 13 s (bands at 250 k-points) to 33 s (bands at 922 k-points) on 16 vCPUs (AMD EPYC), summing to 2.9 min.", "BoltzTraP2, band interpolation and Boltzmann transport, 4 runs (12 atoms, 4 bands): from 5 s (89 irreducible k-points) to 19 s (1,845 irreducible k-points) on 4 vCPUs (AMD EPYC), summing to 37 s.", "Together these used 49 vCPU-minutes."]}}